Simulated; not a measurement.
{"reaction": "Hf(NMe2)3(OEt) → Hf(NMe2)3 + OEt", "what": "Loss of OEt from tris(dimethylamido)(ethoxo)hafnium as a radical, in the gas", "ligands": {"NMe2": "dimethylamido", "OEt": "ethoxo"}, "about": "Each species is calculated as one uncharged molecule in vacuum, in its lowest form found, whatever its form in a real solid, liquid or vapour. Molecules are chosen to fill series, and some have never been made.", "series": ["Loss of OEt from M(NMe2)3(OEt) as a radical, in the gas", "Loss of X from Hf(NMe2)3X as a radical, in the gas", "Loss of OEt from Hf(OEt)Z3 as a radical, in the gas"], "method": {"program": "The DFT code, in Gaussian basis sets, with all electrons and scalar relativity (X2C).", "structures": "Shapes, conformers and spins were searched with the learned potential OrbMol-v2. The lowest few of each spin were then relaxed in PBE0-D3(BJ), which also gave the harmonic vibrations. That used x2c-TZVPPall on C and H, and the energies' basis on other atoms.", "energies": "Single points on those structures, each with a search for lower electronic states, in x2c-TZVPPall (quadruple zeta from K on) with added diffuse functions, and with no counterpoise correction. Open shells are unrestricted, and so is a singlet where that lowers it. Each species has the spin that is lowest in ωB97M-V, which is the main method. ωB97M(2) is a double hybrid. Its second-order term can fail badly for a partly filled d shell, above all in the first row.", "CCSD(T)": "On restricted Hartree–Fock orbitals, in x2c-TZVPPall, plus MP2's change on going to x2c-QZVPPall with added diffuse functions. Hf to Hg instead have cc-pwCVTZ-PP and cc-pwCVQZ-PP, with core potentials. The valence is correlated, with any shells just under it, and the rest is frozen. It isn't extrapolated to a complete basis.", "thermal_terms": "An ideal gas at 1 bar, of rigid rotors with PBE0-D3(BJ)'s unscaled harmonic vibrations. The entropy of modes under about 100 cm⁻¹ is damped by Grimme's formula. Only one conformer counts, so entropies and free energies of floppy molecules are rough. All the methods share these terms, and the spin–orbit shift.", "charges_and_bond_orders": "Intrinsic charges and spin populations come from the DFT code's own form of intrinsic atomic orbitals, and bond orders are Wiberg–Mayer indices in similar orbitals.", "spin_orbit_coupling": "Its shift is that of self-consistent two-component PBE0, in a triple-zeta basis with spin–orbit core potentials on heavy atoms. A light degenerate radical has its first-order lowering instead, and a free F, Cl or Br atom has its hydride's shift plus that lowering (an atom's from the DFT code's built-in PBE atom)."}, "check_against_measurements": "This reaction counts as unchecked, as the check had too few cases like it. On 30 measured transition metals' bond enthalpies (nearly all to F, Cl or methyl, and none of them to Zr or Hf), ωB97M-V is off by a mean of 18 kJ/mol (4.8%), and passes the marks that were set beforehand.", "check_of_the_search": "Of 139 random reactions that were searched again, with 2.5 times the effort and other random starts, 0 of 263 species and 2 of 32 saddles came out over 4 kJ/mol lower. The largest fall in a barrier was 41 kJ/mol (13%). The reaction enthalpies moved by a mean of 0.1 kJ/mol (0.04%). That leaves out 1 whose repeat hadn't ended.", "products_less_reactants": {"enthalpy_at_298_K_kJ_per_mol": {"ωB97M-V": 505.3, "PBE0-D3(BJ)": 480.7, "r²SCAN-D4": 477.8, "ωB97M(2)": 509.2, "CCSD(T)": 516.6}, "agreement": "The 5 values agree on its sign. They span 39 kJ/mol, or 8% of ωB97M-V's.", "its_parts_kJ_per_mol": {"ωB97M-V electronic energy": 518.7, "spin–orbit shift": -0.1, "PBE0-D3(BJ) zero-point energy": -13.9, "heating to 298 K": 0.6}, "PBE0-D3(BJ)_entropy_at_298_K_J_per_mol_K": 170, "ωB97M-V_Gibbs_energy_at_1_bar_kJ_per_mol": {"298 K": 455, "500 K": 417, "700 K": 379}, "D3(BJ)_dispersion's_part_of_PBE0's_value_kJ_per_mol": 14.7}, "the_broken_bond_in_PBE0-D3(BJ)": {"ligand": "OEt", "distances_Å": {"Hf–O": 1.931}, "bond_order": 0.96, "relaxed_force_constant_N_per_m": 353, "ligand's_intrinsic_charge_e": -0.39, "ligand's_Bader_charge_e": -0.68, "electronic_energy_to_part_the_unrelaxed_fragments_kJ_per_mol": 517, "their_relaxation_afterwards_kJ_per_mol": {"the rest": -18, "the ligand": -5}}, "ceilings_on_the_rate": {"method": "A rough ceiling, as no path was searched: the equilibrium constant, times the rate at which the two products would rejoin if every collision of hard spheres 5 Å across did so, and at most kT/h. A barrier to rejoining, a change of spin or the need to line up makes the real rate lower, perhaps by powers of ten. It's the forward rate alone, in the high-pressure limit, so a small molecule at a reactor's pressure can be far slower, and a surface far faster. The rates aren't checked against measurements, and an error of 10 kJ/mol changes one 8-fold at 300 °C. The methods share their entropies, whose error can be tenfold too, and isn't in the spread.", "200 °C": {"log10_of_the_rate_per_s": {"ωB97M-V": -36.8, "PBE0-D3(BJ)": -34.1, "r²SCAN-D4": -33.8, "ωB97M(2)": -37.2, "CCSD(T)": -38.1}, "spread_across_methods_in_powers_of_ten": 4.3, "in_ωB97M-V": {"set_by": "the products' parting", "ΔH_kJ_per_mol": 504, "log10_of_the_prefactor_of_exp(−ΔH/RT)_per_s": 18.8}}, "300 °C": {"log10_of_the_rate_per_s": {"ωB97M-V": -27.0, "PBE0-D3(BJ)": -24.8, "r²SCAN-D4": -24.5, "ωB97M(2)": -27.4, "CCSD(T)": -28.0}, "spread_across_methods_in_powers_of_ten": 3.5, "in_ωB97M-V": {"set_by": "the products' parting", "ΔH_kJ_per_mol": 503, "log10_of_the_prefactor_of_exp(−ΔH/RT)_per_s": 18.8}}, "400 °C": {"log10_of_the_rate_per_s": {"ωB97M-V": -20.1, "PBE0-D3(BJ)": -18.2, "r²SCAN-D4": -18.0, "ωB97M(2)": -20.4, "CCSD(T)": -21.0}, "spread_across_methods_in_powers_of_ten": 3.0, "in_ωB97M-V": {"set_by": "the products' parting", "ΔH_kJ_per_mol": 502, "log10_of_the_prefactor_of_exp(−ΔH/RT)_per_s": 18.8}}}, "species": [{"species": "Hf(NMe2)3(OEt)", "name": "tris(dimethylamido)(ethoxo)hafnium", "formula": "C8H23HfN3O", "spin": "singlet", "starts_relaxed": {"by the learned potential": 40, "by DFT, until clearly higher": 2}, "in_PBE0-D3(BJ)": {"bonds_to_the_centre": [{"ligand": "NMe2", "count": 3, "distances_Å": {"Hf–N": 2.032}, "bond_order": 0.95, "relaxed_force_constant_N_per_m": 303, "ligand's_intrinsic_charge_e": -0.35}, {"ligand": "OEt", "count": 1, "distances_Å": {"Hf–O": 1.931}, "bond_order": 0.96, "relaxed_force_constant_N_per_m": 353, "ligand's_intrinsic_charge_e": -0.39}], "angles_degrees": {"N–Hf–N": [106, 107, 108], "N–Hf–O": [111, 112]}, "centre's_charge_e": {"intrinsic": 1.41, "Bader": 2.5}, "dipole_moment_D": 0.55, "highest_filled_level_eV": -5.85, "orbital_gap_eV": 5.55, "zero_point_energy_kJ_per_mol": 822.6, "entropy_at_298_K_J_per_mol_K": 643, "strongest_harmonic_infrared_bands_[cm⁻¹,km/mol]": [[991, 375], [1222, 559], [1291, 141], [2964, 693], [2998, 395]], "atoms_Å": "Hf 0.000 0.000 0.000; C 1.077 -2.346 -1.487; N 1.326 -1.500 -0.346; C 2.545 -1.848 0.335; H 0.980 -3.403 -1.199; H 0.143 -2.066 -1.989; H 1.880 -2.281 -2.236; H 2.710 -1.185 1.186; H 3.421 -1.773 -0.327; H 2.518 -2.881 0.714; C 0.319 1.090 2.932; N 0.742 1.075 1.556; C 1.800 2.021 1.300; H -0.040 2.084 3.238; H 1.141 0.822 3.611; H -0.492 0.377 3.091; H 2.700 1.797 1.891; H 2.094 2.008 0.245; H 1.499 3.052 1.540; C -2.986 -0.114 0.510; N -1.751 -0.857 0.584; C -1.957 -2.205 1.048; H -2.814 0.899 0.134; H -3.465 -0.020 1.496; H -3.713 -0.592 -0.162; H -1.012 -2.751 1.075; H -2.649 -2.760 0.397; H -2.385 -2.225 2.061; C 0.982 1.162 -3.618; C -0.138 1.750 -2.785; O -0.257 1.114 -1.556; H 1.936 1.254 -3.095; H 1.063 1.678 -4.577; H 0.801 0.103 -3.811; H 0.042 2.821 -2.623; H -1.087 1.668 -3.328"}}, {"species": "Hf(NMe2)3", "name": "tris(dimethylamido)hafnium", "formula": "C6H18HfN3", "spin": "doublet", "⟨S²⟩_in_ωB97M-V": 0.752, "starts_relaxed": {"by the learned potential": 32, "by DFT, until clearly higher": 1}, "in_PBE0-D3(BJ)": {"bonds_to_the_centre": [{"ligand": "NMe2", "count": 3, "distances_Å": {"Hf–N": 2.024}, "bond_order": 1.01, "relaxed_force_constant_N_per_m": 302, "ligand's_intrinsic_charge_e": -0.33}], "angles_degrees": {"N–Hf–N": [120]}, "centre's_charge_e": {"intrinsic": 0.98, "Bader": 1.86}, "centre's_intrinsic_spin_population": 1.04, "dipole_moment_D": 0.32, "highest_filled_level_eV": -4.0, "orbital_gap_eV": 3.04, "zero_point_energy_kJ_per_mol": 639.5, "entropy_at_298_K_J_per_mol_K": 534, "strongest_harmonic_infrared_bands_[cm⁻¹,km/mol]": [[984, 354], [1293, 151], [2971, 678], [3010, 225], [3069, 131]], "atoms_Å": "Hf 0.000 0.000 0.000; C 2.575 1.302 -0.858; N 1.780 0.101 -0.957; C 2.414 -0.897 -1.779; H 2.723 1.781 -1.837; H 3.569 1.097 -0.437; H 2.100 2.036 -0.198; H 3.382 -1.215 -1.366; H 2.600 -0.523 -2.796; H 1.783 -1.784 -1.875; C -2.120 1.656 1.350; N -0.992 1.705 0.450; C -0.739 3.041 -0.024; H -1.969 2.306 2.224; H -3.052 1.972 0.860; H -2.275 0.643 1.735; H 0.094 3.054 -0.732; H -1.612 3.456 -0.546; H -0.493 3.728 0.798; C -0.179 -3.003 0.102; N -0.945 -1.782 0.170; C -2.350 -2.036 0.350; H 0.892 -2.793 0.006; H -0.301 -3.609 1.011; H -0.474 -3.627 -0.754; H -2.553 -2.567 1.292; H -2.920 -1.104 0.363; H -2.756 -2.652 -0.465"}}, {"species": "OEt", "name": "ethoxyl radical", "formula": "C2H5O", "smiles": "CC[O]", "spin": "doublet", "⟨S²⟩_in_ωB97M-V": 0.754}], "run_times": ["search over shapes, conformers and spins, with the learned potential OrbMol-v2, 3 runs (8 to 36 atoms): 22 to 449 s each on 4 vCPUs (AMD EPYC).", "PBE0-D3(BJ) relaxations and vibrations, in the DFT code, 2 runs (28 to 36 atoms): 367 to 1,172 s each on 16 vCPUs (AMD EPYC).", "single points in four functionals, with PBE0's charges and bond orders, in the DFT code, 2 runs (28 to 36 atoms): 234 to 257 s each on 16 vCPUs (AMD EPYC).", "PBE0-D3(BJ) relaxations and vibrations, in the DFT code (8 atoms): 45 s on 4 vCPUs (AMD EPYC).", "single points in four functionals, with PBE0's charges and bond orders, in the DFT code (8 atoms): 31 s on 4 vCPUs (AMD EPYC).", "PBE0 single points without and with spin–orbit coupling, in the DFT code (36 atoms): 51 s on 16 vCPUs (AMD EPYC).", "CCSD(T) in a triple-zeta basis, and MP2 in a quadruple-zeta one, in the DFT code (36 atoms): 84 s on one H200.", "PBE0 single points without and with spin–orbit coupling, in the DFT code (28 atoms): 122 s on 8 vCPUs (AMD EPYC).", "CCSD(T) in a triple-zeta basis, and MP2 in a quadruple-zeta one, in the DFT code (28 atoms): 174 s on one H100.", "PBE0 single points without and with spin–orbit coupling, in the DFT code (8 atoms): 19 s on 4 vCPUs (AMD EPYC).", "CCSD(T) in a triple-zeta basis, and MP2 in a quadruple-zeta one, in the DFT code (8 atoms): 27 s on 8 vCPUs (AMD EPYC).", "PBE0-D3(BJ) single points of the two unrelaxed fragments, in the DFT code (28 atoms): 41 s on 16 vCPUs (AMD EPYC)."]}